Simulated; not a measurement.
{"step": "NH3* + O* → NH2* + OH*", "covered_by": "O*, 10 in the cell, or 9.9 a nm²", "face": "Rh(111)", "about": "Part of a network of reactions for the thermal atomic layer deposition of Rh on itself. The slab was cut from the crystal at rev-vdW-DF2's lattice (a = 3.811 Å), and is 6.6 Å thick, with its lowest 50% of atoms held. In rev-vdW-DF2's tests of this slab with Cl, CO and an adatom, a finer k-mesh than the energies' moved an energy of adsorption by up to 0.01 eV (0.6%), a wider cell (where the site was the same) by 0.04 eV (2.1%), and more held layers by 0.06 eV (3.0%), where the percentages are of those energies' mean size. The clean slab has no moment in rev-vdW-DF2, but r²SCAN+rVV10 has a magnetic state that is 3 meV an atom lower, which isn't used.", "method": "Plane-wave PAW DFT in our DFT code. rev-vdW-DF2 made the structures and vibrations, from starts that learned potentials proposed, and r²SCAN+rVV10, optB88-vdW and RPBE are single points on those structures. optB88-vdW is close kin to rev-vdW-DF2, so their agreement shows little. RPBE has no dispersion, so it binds large fragments too weakly, to the slab and to each other. A star marks what is adsorbed. Energies are electronic, with no zero-point energy unless they say so. PET-MAD ran with D3 dispersion. The slab is Rh64, with its lowest 32 atoms held, in a cell of 1.01 nm² by 22.5 Å, with a dipole correction. Its k-mesh is 2×2 shifted for structures and 3×3 shifted for energies, which are extrapolated from a Gaussian smearing of 0.2 eV. Each energy had a search for lower electronic states. rev-vdW-DF2's also tested for a magnet, and the other methods have spin only where it found one. In a bond or a structure the slab's atoms are marked (s) and the layer's (l), and z is from the slab's highest atom under the layer alone. Atoms count as bonded within 1.22 times the sum of their covalent radii plus 0.1 Å, and hollows of different stacking aren't told apart. Wavenumbers are with the slab held still, so by the reduced mass the stretch of a bond to one of its atoms is too low, by up to about half where that atom is much the lighter. The layer is held still too, so the stretch of a heavy atom's bond to one of its light atoms can be several times too low. The layer's copies are spectators, and whatever the equation names is added to them. Every structure has that same count, which stay whole on the slab but are arranged anew, and its energy is taken against the layer alone, as its own search arranged it, which needn't be the lowest way. What is added can squeeze the spectators into the rest of a small cell, which can cost more than on a wide face at this coverage. Only a metal atom that is added, bare or in a complex, may bond to spectators, and not if one of its ligands is their like. Any other bond to one counts as another species, and so as another step. Whether such a layer would form, or last at a process's temperature, isn't tested here. Each reactant and product is at its lowest found, in a cell of its own with the whole layer.", "the_layer_alone_in_rev-vdW-DF2": {"copies_by_their_bonds": {"O to 3 Rh": 10}}, "search": "The learned potential PET-MAD began 18 scans and 40 guesses with the bonds half made, tried tops in 96 further arrangements of the spectators, and refined the lowest. DFT tried 3 of its lowest paths, and a lower one may exist. Moves between sites, of the spectators too, are taken to be faster than the step.", "known_errors": ["Against 15 barriers of small molecules on Ru, Rh, Ir and NiAl, derived from measurements (three are those of functionals that match molecular beams, one of them RPBE), the mean absolute error was 0.41 eV (46% of the mean size) in rev-vdW-DF2, 0.50 (55%) in r²SCAN+rVV10, 0.35 (39%) in optB88-vdW and 0.16 (18%) in RPBE. On average rev-vdW-DF2 put the 7 from the gas 0.56 eV (77%) too low, the 5 splittings on the surface 0.29 eV (31%) too low and the 3 recombinations 0.28 eV (22%) too high. In rev-vdW-DF2, 29 differences between them of over 0.2 eV (0.87 on average) were 58% off, and 86% had the right sign. So rev-vdW-DF2 missed our pass mark (0.2 eV and 25%, with differences under 50% off and 85% right in sign). RPBE met it. Trends between faces are barely tested. No measured case had a halogen, a precursor or a large ligand, or was on Mo or a silicide.", "That check is of clean faces. Among spectators only two values were checked, water's binding among O on Ru and CO's barrier to burning among O on Rh (with 0.44 of a layer, against the measured 0.5), and the mean absolute error was 0.18 eV (20% of the mean size) in rev-vdW-DF2, 0.33 (37%) in r²SCAN+rVV10, 0.18 (21%) in optB88-vdW and 0.27 (30%) in RPBE. These are too few for a pass.", "A lower arrangement may exist. A fragment that is no step's reactant has seldom had such a start.", "Of 161 random states and tops on covered faces, a search twice as long from another seed found one lower by over 0.1 eV for 29 (18%), by 1.12 eV at most, and only a higher one for 25. It found one for 1 of the 2 that had none.", "In 14 random cases with no spin in the narrower cells, VASP's r²SCAN+rVV10 gave the saddles' heights over their two ends within 0.008 eV of this program's on average (1.0% of their mean size), and 0.04 eV at worst."], "outcome": "The top is a saddle that was converged on DFT's forces, with a negative curvature along its mode. DFT relaxations from its two sides gave the structures before and after it. Those could stop at 0.05 eV/Å, so either may be a shelf and no true minimum.", "top_above_the_reactants_eV": {"covered": {"rev-vdW-DF2": 1.53, "r²SCAN+rVV10": 1.57, "optB88-vdW": 1.5, "RPBE": 1.49, "range": "0.08 eV, 5% of their mean size (0.07 eV without RPBE)"}, "clean": {"rev-vdW-DF2": 1.04, "r²SCAN+rVV10": 1.04, "optB88-vdW": 1.03, "RPBE": 1.06}}, "top_above_the_products_eV": {"covered": {"rev-vdW-DF2": 0.68, "r²SCAN+rVV10": 0.8, "optB88-vdW": 0.64, "RPBE": 0.57, "range": "0.23 eV, 34% of their mean size (0.16 eV without RPBE)"}, "clean": {"rev-vdW-DF2": 0.62, "r²SCAN+rVV10": 0.7, "optB88-vdW": 0.59, "RPBE": 0.47}}, "reaction_energy_eV": {"covered": {"rev-vdW-DF2": 0.84, "r²SCAN+rVV10": 0.78, "optB88-vdW": 0.86, "RPBE": 0.91, "range": "0.13 eV, 15% of their mean size (0.08 eV without RPBE)", "signs": "agree"}, "clean": {"rev-vdW-DF2": 0.42, "r²SCAN+rVV10": 0.34, "optB88-vdW": 0.44, "RPBE": 0.59}}, "rise_of_the_top_from_the_clean_face_eV": {"rev-vdW-DF2": 1.61, "r²SCAN+rVV10": 1.51, "optB88-vdW": 1.62, "RPBE": 1.83, "range": "0.32 eV, 19% of their mean size (0.11 eV without RPBE)", "signs": "agree"}, "rates": {"about": "By transition-state theory, at kT/h over the highest in free energy of the top and the two sides, with no tunnelling, diffusion or count of equivalent paths. Where two fragments meet, a constant is per site, and is to be multiplied by both coverages. The adsorbate's atoms vibrate harmonically on a rigid slab, with imaginary modes and those under 50 cm⁻¹ raised to that, which understates the entropy of what is loosely bound. They leave out the layer's own vibrations and the entropy of its arrangements.", "°C": [200, 300, 400], "forward": {"rev-vdW-DF2_zero_point_change_to_the_top_eV": -0.1, "rev-vdW-DF2_prefactor_over_the_top_at_300_°C_per_s": "6.5e+12", "log10_rate_constant_per_s": {"rev-vdW-DF2": [-2.4, 0.3, 2.2], "r²SCAN+rVV10": [-2.9, -0.1, 1.8], "optB88-vdW": [-2.1, 0.5, 2.4], "RPBE": [-2.0, 0.7, 2.5], "range": [0.9, 0.8, 0.7], "range_without_RPBE": [0.8, 0.6, 0.6]}}, "backward": {"rev-vdW-DF2_zero_point_change_to_the_top_eV": -0.06, "rev-vdW-DF2_prefactor_over_the_top_at_300_°C_per_s": "1.1e+13", "log10_rate_constant_per_s": {"rev-vdW-DF2": [6.3, 7.5, 8.4], "r²SCAN+rVV10": [5.1, 6.5, 7.5], "optB88-vdW": [6.8, 7.9, 8.7], "RPBE": [7.5, 8.5, 9.2], "range": [2.4, 2.0, 1.7], "range_without_RPBE": [1.7, 1.4, 1.2]}}}, "in_rev-vdW-DF2": {"apart": {"NH3*": "N to 1 Rh", "O*": "O to 3 Rh", "NH2*": "N to 2 Rh", "OH*": "O to 2 Rh"}, "along_the_path": {"before": {"eV_against_the_top_on_the_structures_mesh": -0.97, "parting_N1–H2_Å": 1.03, "forming_H2–O5_Å": 2.2, "bonded": "N to 1 Rh; O to 3 Rh"}, "top": {"eV_against_the_top_on_the_structures_mesh": 0.0, "parting_N1–H2_Å": 2.04, "forming_H2–O5_Å": 0.99, "bonded": "N to 1 Rh; O to 2 Rh"}, "after": {"eV_against_the_top_on_the_structures_mesh": -0.34, "parting_N1–H2_Å": 2.72, "forming_H2–O5_Å": 0.98, "bonded": "N to 2 Rh; O to 2 Rh"}}, "at_the_top": {"bonds_to_the_slab_Å": {"N1–Rh(s)": [2.0], "O5–Rh(s)": [2.06, 2.14]}, "own_bonds_Å": {"N1–H3": 1.02, "N1–H4": 1.02, "H2–O5": 0.99}, "bader_charge_e": -0.57, "bader_charges_e": {"N1": -1.0, "H2": 0.56, "H3": 0.4, "H4": 0.39, "O5": -0.92}, "work_function_eV": {"the_layer_alone": 6.58, "with_it": 6.04}, "wavenumbers_cm-1": "204i 162 202 249 401 437 442 512 731 849 891 1462 3278 3357 3473", "to_the_nearest_spectators_Å": ["H3–O(l) 2.46", "O5–O(l) 2.88", "H3–O(l) 3.02"], "structure_Å": "N1 0.00 0.00 1.71; H2 0.52 -1.96 1.91; H3 0.64 0.64 2.19; H4 -0.90 -0.07 2.20; O5 0.53 -2.88 1.52; Rh(s) 0.26 -0.49 -0.20; Rh(s) 1.65 -2.82 -0.20; Rh(s) -0.90 -2.80 -0.07; O(l) 2.84 0.92 1.14; O(l) -2.24 -3.56 1.12; O(l) 1.63 3.28 1.10"}}, "run_times": ["a search for a fragment's layers with the learned potential PET-MAD (84 atoms): 712 s on 16 vCPUs (AMD EPYC).", "anneals by molecular dynamics, and relaxations with a learned potential, and not DFT (74 atoms): 93 s on one shared H100.", "relaxations with a learned potential, and not DFT (74 atoms): 2 s on one shared H100.", "rev-vdW-DF2 relaxation of a slab in our DFT code, 5 runs (74 atoms): 32 to 55 s each on 16 vCPUs (AMD EPYC, Intel Xeon).", "rev-vdW-DF2 single point on a slab in our DFT code, with a search for lower electronic states, 3 runs (74 to 79 atoms): 22 to 258 s each on 16 vCPUs (AMD EPYC).", "a search for a fragment's poses with the learned potential PET-MAD (68 atoms): 59 s on 16 vCPUs (AMD EPYC).", "a search for a step's saddles with the learned potential PET-MAD, 2 runs (69 to 79 atoms): 480 to 801 s each on 16 vCPUs (AMD EPYC).", "a search for a fragment's poses among spectators with the learned potential PET-MAD (78 atoms): 204 s on 16 vCPUs (Intel Xeon).", "rev-vdW-DF2 search for a saddle and its ends in our DFT code, with the learned potential PET-MAD choosing the steps (79 atoms): 858 s on 16 vCPUs (Intel Xeon).", "r²SCAN+rVV10 single point on a slab in our DFT code, with a search for lower electronic states, 2 runs (74 to 79 atoms): 106 to 208 s each on 16 vCPUs (AMD EPYC, Intel Xeon).", "optB88-vdW single point on a slab in our DFT code, with a search for lower electronic states, 2 runs (74 to 79 atoms): 52 to 86 s each on 16 vCPUs (AMD EPYC, Intel Xeon).", "RPBE single point on a slab in our DFT code, with a search for lower electronic states, 2 runs (74 to 79 atoms): 33 to 84 s each on 16 vCPUs (AMD EPYC, Intel Xeon).", "rev-vdW-DF2 force constants of an adsorbate by finite differences in our DFT code (79 atoms): 569 s on 16 vCPUs (AMD EPYC)."]}